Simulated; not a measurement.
{"formula": "Sc5Co4Cu", "space_group": "P4/mmm", "property": "relaxed structure and formation energy", "method": {"name": "r²SCAN", "program": "dft", "known_error": "On magnetic metals in our tests, it missed measured formation enthalpies by 0.08 eV per atom and volumes by 2% on average. Its competing phases and elements may have used any of our builds. Put on one zero, their energies agreed within 0.13 meV per atom in nine of ten, but about one magnetic run in fifty ended in another state."}, "notes": ["A learned potential took the relaxation's first steps, and DFT finished it. No distortion of lower symmetry was looked for, except any that an order of spins or orbitals brings, so the crystal may be unstable against one.", "The hull is built from a list of measured and predicted phases of these elements, in the same method. Most of those were relaxed by a learned potential and then loosely by DFT, which in a few left the potential's cell as it was.", "In our tests the cohesive energies of 22 transition metals missed by 0.4 eV per atom on average, and a compound carries its elements' errors in proportion.", "The states at the Fermi level are averaged over about 0.1 eV.", "A label such as Sc1 counts that element's sites, in the structure's order.", "The formation energy is relative to hcp Sc (ferromagnetic in r²SCAN, unlike the real metal; the moments lower that metal by about 40 meV per Sc atom), ferromagnetic fcc Co (lower in r²SCAN than its usual form) and fcc Cu.", "Our list of phases has no other structure of this formula, so none was compared.", "r²SCAN puts the magnetic metals Cr, Fe and Co too low in energy beside many of their compounds, so one that has been made can seem unstable, most of all where that element is among its competing phases. In our tests, the formation energies of CoSb, Co₂P, Zr₂Co, HfCo₂, FeGe, FeSi and Cr₃Si lay about 0.1 to 0.2 eV per atom above measured ones, but those of Pt's alloys with Cr or Fe (CrPt₃, FePt, FePt₃ and Fe₃Pt) lay about as far below.", "r²SCAN can give a metal moments that are too large, or that the real one lacks, and can choose the wrong order."], "caution": "Some of these results are doubtful; see the notes after them.", "structure": {"cell": {"a": 3.167, "c": 15.788}, "sites": [["Sc", "1a", 0, 0, 0], ["Sc", "2g", 0, 0, 0.1968], ["Sc", "2g", 0, 0, 0.3929], ["Co", "2h", 0.5, 0.5, 0.0994], ["Co", "2h", 0.5, 0.5, 0.2995], ["Cu", "1d", 0.5, 0.5, 0.5]], "relaxed_in": "r²SCAN", "before_relaxation": {"source": "a calculated one from the Open Quantum Materials Database", "space_group": "P4/mmm", "cell": {"a": 3.106, "c": 16.054}, "sites": [["Sc", "1a", 0, 0, 0], ["Sc", "2g", 0, 0, 0.1954], ["Sc", "2g", 0, 0, 0.3901], ["Co", "2h", 0.5, 0.5, 0.0977], ["Co", "2h", 0.5, 0.5, 0.2951], ["Cu", "1d", 0.5, 0.5, 0.5]]}}, "values": {"formation_energy_eV_per_atom": -0.295, "energy_above_hull_meV_per_atom": 2, "cohesive_energy_eV_per_atom": 4.59, "band_gap_eV": 0.0, "states_at_fermi_level_per_eV_per_atom": 0.43, "unenhanced_sommerfeld_coefficient_mJ_per_K2_per_mol_of_atoms": 1.02, "density_g_per_cm3": 5.5, "volume_Å3_per_atom": 15.84, "magnetic_order": "ferromagnetic", "kind_of_order_is_decided_in_this_method": false, "net_moment_μB_per_formula_unit": 1.46, "dimensions_of_bonding": 3, "is_polar": false, "nearest_neighbours_Å": {"Sc–Co": 2.68, "Sc–Cu": 2.81}, "neighbours": {"Sc1": "8 Co at 2.73 Å and 6 Sc (2 at 3.11 and 4 at 3.17 Å)", "Sc2": "8 Co (4 at 2.72 and 4 at 2.76 Å) and 6 Sc (1 at 3.10, 1 at 3.11 and 4 at 3.17 Å)", "Sc3": "4 Co at 2.68 Å, 4 Cu at 2.81 Å and 6 Sc (1 at 3.10, 4 at 3.17 and 1 at 3.38 Å)", "Co1": "8 Sc (4 at 2.72 and 4 at 2.73 Å) and 6 Co (1 at 3.14, 1 at 3.16 and 4 at 3.17 Å)", "Co2": "8 Sc (4 at 2.68 and 4 at 2.76 Å), 5 Co (1 at 3.16 and 4 at 3.17 Å) and 1 Cu at 3.17 Å", "Cu": "8 Sc at 2.81 Å, 2 Co at 3.17 Å and 4 Cu at 3.17 Å"}, "lowest_mixture_of_other_formulas": [{"formula": "Sc4Co3Cu", "space_group": "P4/mmm", "share_of_atoms": 0.8, "formation_energy_eV_per_atom": -0.297, "structure_is_from": "Alexandria"}, {"formula": "ScCo", "space_group": "Pm-3m", "share_of_atoms": 0.2, "formation_energy_eV_per_atom": -0.295, "structure_is_from": "the Materials Project"}], "energy_above_that_mixture_meV_per_atom": 2}, "notes_on_the_results": {"notes": ["The relaxed crystal is itself among the listed phases, one from OQMD.", "The magnetic order is undecided, since the lowest states are too close to rank with confidence."]}, "run_times": {"relaxation_and_ground_state": ["The learned potential PET-OMat, first guess at the structure, which DFT may not use (10 atoms): 10 s on 4 vCPUs (AMD EPYC).", "r²SCAN single point, 2 runs (10 atoms, spin-polarised): 22 s (64 k-points) and 44 s (256 k-points, light settings) on 4 vCPUs (AMD EPYC).", "r²SCAN single point, 4 runs (20 atoms, 128 k-points, spin-polarised, light settings): 48 s to 3.1 min each on 16 vCPUs (AMD EPYC), summing to 9.3 min.", "r²SCAN relaxation, 7 runs (spin-polarised): from 19 s (10 atoms, 288 k-points, 6 steps) to 1.7 min (40 atoms, 72 k-points, 5 steps) on 16 vCPUs (AMD EPYC), summing to 5.6 min.", "r²SCAN single point, 5 runs (10 atoms, 256 k-points, light settings): from 10 s to 31 s (spin-polarised) on 4 vCPUs (AMD EPYC), summing to 1.7 min.", "r²SCAN single point, 20 runs (spin-polarised): from 13 s (20 atoms, 128 k-points, light settings) to 47 s (40 atoms, 64 k-points, light settings) on 16 vCPUs (AMD EPYC), summing to 7.0 min.", "r²SCAN single point with band energies (10 atoms, 576 k-points, bands at 162 k-points, spin-polarised): 24 s on 16 vCPUs (AMD EPYC).", "Together these used 6.1 vCPU-hours."]}}